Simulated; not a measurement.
{"formula": "Tl3GdI6", "space_group": "C2", "property": "relaxed structure and formation energy", "method": {"name": "r²SCAN+rVV10", "program": "our DFT code"}, "notes": ["A learned potential took the relaxation's first steps, and DFT finished it. No distortion of lower symmetry was looked for, except any that an order of spins or orbitals brings, so the crystal may be unstable against one.", "The values with spin–orbit coupling rest on a further run, with no atom moved and the spins started along c. All the others leave it out. In our tests on six compounds, our DFT code and VASP differed by 0.01 eV per atom on average in the coupling's effect on the formation energy.", "The hull is built from a list of measured and predicted phases of these elements, in the same method. Most of those were relaxed by a learned potential and then loosely by DFT, which in a few left the potential's cell as it was.", "Without spin–orbit coupling, which lowers free atoms of Tl, Pb, Bi and Po, the cohesive energy is too high.", "A label such as Tl1 counts that element's sites, in the structure's order.", "Our list of phases has no other structure of this formula, so none was compared.", "Without spin–orbit coupling, the gap in r²SCAN+rVV10 of a halide of Tl or Pb is typically about 10% too narrow.", "With spin–orbit coupling a gap in r²SCAN+rVV10 is usually too narrow, so it needn't be nearer the real one than the gap without.", "r²SCAN+rVV10 can choose the wrong magnetic order, or give one to a crystal that really has none."], "caution": "Some of these results are doubtful; see the notes after them.", "values": {"formation_energy_eV_per_atom": -1.045, "energy_above_hull_meV_per_atom": 27, "cohesive_energy_eV_per_atom": 3.05, "band_gap_eV": 2.1, "gap_is_direct": false, "least_direct_gap_eV": 2.15, "density_g_per_cm3": 5.72, "volume_Å3_per_atom": 44.5, "magnetic_order": "ferromagnetic", "kind_of_order_is_decided_in_this_method": false, "net_moment_μB_per_formula_unit": 7.0, "formation_energy_with_spin_orbit_eV_per_atom": -0.987, "band_gap_with_spin_orbit_eV": 1.8, "dimensions_of_bonding": 3, "is_polar": true, "nearest_neighbours_Å": {"Gd–I": 3.05, "Tl–I": 3.38}, "neighbours": {"Tl1 and Tl2": "6 I at 3.42 to 3.51 Å [TlI₆ octahedron, angles 78 to 98°]", "Tl3": "6 I (2 at 3.38, 2 at 3.39 and 2 at 3.49 Å) [TlI₆ octahedron, angles 79 to 99°]", "Gd": "6 I (2 at 3.05 and 4 at 3.07 Å) [GdI₆ octahedron]", "I1, I2 and I3": "1 Gd at 3.05 to 3.07 Å and 3 Tl at 3.38 to 3.51 Å"}, "lowest_mixture_of_other_formulas": [{"formula": "TlI", "space_group": "Cmcm", "share_of_atoms": 0.6, "formation_energy_eV_per_atom": -0.724, "structure_is_from": "the Materials Project"}, {"formula": "GdI3", "space_group": "R-3", "share_of_atoms": 0.4, "formation_energy_eV_per_atom": -1.594, "structure_is_by_analogy": true}], "energy_above_that_mixture_meV_per_atom": 27}, "structure": {"cell": {"a": 8.316, "b": 14.651, "c": 7.92, "beta": 112.74}, "sites": [["Tl", "2a", 0, 0, 0], ["Tl", "2a", 0, 0.341, 0], ["Tl", "2b", 0, 0.8455, 0.5], ["Gd", "2a", 0, 0.669, 0], ["I", "4c", 0.2166, 0.6677, 0.7619], ["I", "4c", 0.2446, 0.8148, 0.2469], ["I", "4c", 0.2369, 0.5244, 0.2523]], "relaxed_in": "r²SCAN+rVV10", "before_relaxation": {"source": "a calculated one, made by putting other elements into a structure from the Materials Project or the Crystallography Open Database and relaxing it with the learned potential PET-OMat", "space_group": "C2", "cell": {"a": 8.643, "b": 14.755, "c": 8.457, "beta": 110.66}, "sites": [["Tl", "2a", 0, 0, 0], ["Tl", "2a", 0, 0.3342, 0], ["Tl", "2b", 0, 0.8358, 0.5], ["Gd", "2a", 0, 0.663, 0], ["I", "4c", 0.2087, 0.6657, 0.7696], ["I", "4c", 0.223, 0.8117, 0.2255], ["I", "4c", 0.2273, 0.5166, 0.225]]}}, "notes_on_the_results": {"notes": ["Another state ties with parallel spins, which are shown by convention.", "Through their 6 I, Tl1 and Tl2 each share edges with 5 Tl and 3 Gd, and corners with 2 Tl (Tl–I–Tl 166 to 169°). Through its 6 I, Tl3 shares edges with 4 Tl and 2 Gd, and corners with 4 Tl (Tl–I–Tl 166 to 169°) and 2 Gd. Through its 6 I, Gd shares edges with 8 Tl, and corners with 2 Tl.", "The formation energy is relative to hcp Tl, ferromagnetic hcp Gd and solid I₂.", "The magnetic order is undecided, since the lowest states are too close to rank with confidence. The spins lie 7.9 Å or more apart and hardly couple, so they would be paramagnetic at all but the lowest temperatures.", "The band gap runs from the top of the valence bands at the zone-boundary point k = (0, 1, 0) in the majority spin to the bottom of the conduction bands at Γ in the other. The least direct gap within one spin lies at the zone-boundary point k = (0, 1, 0). Here k is in the reciprocal axes of the conventional cell."], "on_the_method": {"known_error": "On compounds with a large volume per atom in our tests, it missed measured formation enthalpies by 0.06 eV per atom and volumes by 1.7% on average. Its competing phases and elements may have used any of our builds. Put on one zero, their energies agreed within 0.13 meV per atom in nine of ten, but about one magnetic run in fifty ended in another state."}}, "run_times": {"relaxation_and_ground_state": ["Our DFT code, r²SCAN+rVV10 single point, 6 runs (10 atoms, spin-polarised): from 32 s (24 k-points, light settings) to 52 s (3×3×3 k-mesh) on 4 vCPUs (Intel Xeon), summing to 3.9 min.", "Our DFT code, r²SCAN+rVV10 single point, 9 runs (spin-polarised, light settings): from 16 s (20 atoms, 12 k-points) to 41 s (20 atoms, 32 k-points) on 16 vCPUs (Intel Xeon), summing to 3.5 min.", "Our DFT code, r²SCAN+rVV10 relaxation, 5 runs (spin-polarised): from 16 s (10 atoms, 3×3×3 k-mesh, 2 steps) to 76 s (20 atoms, 48 k-points, 2 steps) on 16 vCPUs (Intel Xeon), summing to 3.3 min.", "Our DFT code, r²SCAN+rVV10 single point with band energies, 3 runs (10 atoms, spin-polarised): from 15 s (20 k-points, bands at 10 k-points) to 50 s (96 k-points, bands at 66 k-points) on 16 vCPUs (Intel Xeon), summing to 99 s.", "Our DFT code, r²SCAN+rVV10+SOC single point with band energies, 2 runs (10 atoms, 20 k-points): 66 s (with a search for the band edges over many further k-points) and 75 s (bands at 10 k-points) on 16 vCPUs (Intel Xeon).", "Together these used 3.1 vCPU-hours."]}}